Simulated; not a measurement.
{"formula": "Rb5AuO2Se", "space_group": "P4/mmm", "property": "Mössbauer parameters", "of": {"nucleus": "197Au"}, "method": {"name": "r²SCAN+rVV10", "program": "dft", "known_error": "Those of linear gold(I) were 11 to 38% too small, and those of square-planar gold(III) up to 1.9 mm/s off, most of all where the measured one is near zero."}, "notes": ["Spin–orbit coupling is left out, which can move the gradients at and beside Au. In our tests it moved some heavy elements' by next to nothing, and Bi's in Bi₂Se₃ by over half.", "The line was fitted to shifts from −1.47 to +2.45 mm/s, so one outside that range may be further off.", "The remaining notes are on the crystal's structure and ground state.", "In our tests on compounds of Rh, Ir, Pd, Pt or Au with oxygen or a halogen, the gap in r²SCAN+rVV10 was typically 30 to 50% narrower than HSE06's, which may itself be too wide.", "With spin–orbit coupling a gap in r²SCAN+rVV10 is usually too narrow, so it needn't be nearer the real one than the gap without."], "values": {"sites": {"Au": {"isomer_shift_mm_per_s": null, "quadrupole_splitting_mm_per_s": -6.29, "Vzz_1e21_V_per_m2": -59.3, "asymmetry": 0, "Vzz_axis": "along c (towards a neighbouring O)"}}}, "structure": {"cell": {"a": 5.518, "c": 9.347}, "sites": [["Rb", "1a", 0, 0, 0], ["Rb", "4i", 0, 0.5, 0.2538], ["Au", "1b", 0, 0, 0.5], ["O", "2g", 0, 0, 0.2863], ["Se", "1c", 0.5, 0.5, 0]], "relaxed_in": "r²SCAN+rVV10", "starting_structure": "a calculated one from the Alexandria database"}, "ground_state": {"method": "r²SCAN+rVV10", "program": "dft", "energy_above_hull_meV_per_atom": 1, "magnetic_order": "none"}, "notes_on_the_results": {"notes": ["The parameters are for atoms at rest. Velocities are for the γ ray of 77.3 keV. The splitting has the sign of eQVzz, for the ground level's tabulated quadrupole moment Q of +547 mb (Stone, IAEA, INDC(NDS)-0833, 2021).", "At Au the isomer shift comes out as +4.42 mm/s.", "By Löwdin's projections in the DFT code, Au's d orbitals hold 9.51 electrons, and dxy + dx²−y² − (dxz + dyz)/2 − dz² is +0.46, with z along the axis of Vzz. These counts move charge from anions to cations, so they compare only between sites with like neighbours, and to about 0.03 electron. A positive imbalance makes Vzz more positive, but uneven p orbitals, which aren't counted, often outweigh it.", "The isomer shift is against a source in Pt, from the density at the nucleus by a straight line that is fitted to the measured shifts of 12 sites. It misses those by nearly a fifth of their range, so the shift isn't given as a value."]}, "run_times": {"this_property": ["r²SCAN+rVV10 single point with electric field gradients (9 atoms, 128 k-points): 29 s on 4 vCPUs (Intel Xeon).", "r²SCAN+rVV10 single point (9 atoms, 128 k-points): 23 s on 4 vCPUs (Intel Xeon).", "Together these used 3.5 vCPU-minutes."]}}